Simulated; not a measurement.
{"formula": "Au2HfAl", "space_group": "Fm-3m", "property": "the formation energy and the cohesive energy", "method": {"name": "the RPA on formation and cohesion, starting from the crystal as relaxed in r²SCAN", "program": "VASP 6.6.1", "as_run": ["VASP calculated the energy by the RPA, with exact exchange, on r²SCAN's orbitals, for the structure that r²SCAN relaxed, and moved no atom."], "by_quantity": ["formation energy, cohesive energy: RPA"], "in_general": "Exact exchange plus correlation in the random-phase approximation (RPA), on r²SCAN's orbitals, for the relaxed crystal, its elements and most free atoms, without vibrations. It takes metals and magnets. In our tests it missed 41 measured formation enthalpies by 0.05 eV per atom on average, and r²SCAN by 0.07. Twelve light insulators' cohesive energies were 0.1 to 0.4 eV per atom below the measurements in Goldzak et al. (2022). VASP gives the exchange and correlation energies. In a second check, our DFT code repeats them for the crystal and most elements, but no free atom. Our own scripts combine and extrapolate runs with several cutoffs, k-meshes, boxes and frozen cores.", "caveats": ["The error is judged from the changes with the k-mesh and from tests against a second program. The cohesive energy's error also has an allowance for the free atoms, which is largest, and partly a guess, for an open d shell. Both errors leave out the RPA's own error.", "The RPA's orbitals, r²SCAN's and not PBEsol's, were chosen here partly because they matched measured energies and volumes slightly better, in tests that may have included this crystal."]}, "notes": ["VASP calculated the energy by the RPA, with exact exchange, on r²SCAN's orbitals, for the structure that r²SCAN relaxed, and moved no atom.", "The exact exchange has a correction for the frozen outer core of Al, from separate runs with and without those shells in the valence.", "The error is judged from the changes with the k-mesh and from tests against a second program. The cohesive energy's error also has an allowance for the free atoms, which is largest, and partly a guess, for an open d shell. Both errors leave out the RPA's own error. The calculations went as far as 125 k-points for Au₂HfAl, with reduced cutoffs on the finest mesh."], "values": {"formation_energy_by_the_RPA_in_eV_per_atom": -0.48, "cohesive_energy_by_the_RPA_in_eV_per_atom": 4.51}, "structure": {"cell": {"a": 6.573}, "sites": [["Au", "8c", 0.25, 0.25, 0.25], ["Hf", "4a", 0, 0, 0], ["Al", "4b", 0.5, 0.5, 0.5]], "relaxed_in": "r²SCAN", "starting_structure": "a calculated one from the Materials Project"}, "notes_on_the_results": {"notes": ["Formation energy by the RPA: −0.48 ± 0.03 eV per atom, from fcc Au (space group Fm-3m), hcp Hf (space group P6_3/mmc) and fcc Al (space group Fm-3m), whose energies were found beforehand. Solid Au, Hf and Al are as r²SCAN+rVV10 relaxed them.", "r²SCAN itself gives a formation energy of −0.524 eV per atom.", "Cohesive energy by the RPA: 4.51 ± 0.10 eV per atom, from free atoms, without zero-point motion. For comparison, it gives 3.29 for fcc Au, 6.3 ± 0.3 for hcp Hf and 3.22 for fcc Al, in eV per atom.", "r²SCAN itself gives a cohesive energy of 4.72 eV per atom. All of these leave out spin–orbit coupling, which lowers a free atom of Hf, whose shell is open. That alone would make a measured cohesive energy lower."], "on_the_method": {"uncertainty_of_the_calculation": {"formation energy": "0.03 eV per atom", "cohesive energy": "0.1 eV per atom"}}}, "run_times": {"this_calculation": ["Choice of k-meshes: 1 s on 4 vCPUs (AMD EPYC).", "VASP, r²SCAN ground state (4 atoms, 18×18×18 k-mesh): 2.2 min on 16 vCPUs (Intel Xeon).", "VASP, RPA@r²SCAN total energy with its ground state (4 atoms, 3×3×3 k-mesh, 400 eV cutoff, all bands, 267 eV response cutoff): 4.1 min on 32 vCPUs (AMD EPYC).", "VASP, EXX@r²SCAN energy with its ground state, 2 runs (4 atoms, 3×3×3 k-mesh): 26 to 47 s each on 16 vCPUs.", "VASP, RPA@r²SCAN total energy at reduced cutoffs with its ground state, 2 runs (4 atoms, 320 eV cutoff, bands to 205 eV, 140 eV response cutoff): 82 s (3×3×3 k-mesh) and 3.6 min (4×4×4 k-mesh) on 16 vCPUs.", "VASP, RPA@r²SCAN total energy at reduced cutoffs with its ground state (4 atoms, 5×5×5 k-mesh, 320 eV cutoff, bands to 205 eV, 140 eV response cutoff): 5.2 min on 32 vCPUs (Intel Xeon).", "Together these used 7.1 vCPU-hours."]}}